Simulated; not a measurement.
{"formula": "Pt3Ge", "space_group": "C2/m", "property": "relaxed structure and formation energy", "method": {"name": "r²SCAN", "program": "our DFT code", "known_error": "On alloys and other crystals with few anions or none in our tests, it missed measured formation enthalpies by 0.05 eV per atom and volumes by 1.5% on average. Its competing phases and elements may have used one too. Put on one zero, their energies agreed within 0.13 meV per atom in nine of ten, but about one magnetic run in fifty ended in another state."}, "notes": ["A learned potential took the relaxation's first steps, and DFT finished it. No distortion of lower symmetry was looked for, except any that an order of spins or orbitals brings, so the crystal may be unstable against one.", "The values with spin–orbit coupling rest on a further run, with no atom moved. All the others leave it out. In our tests on six compounds, our DFT code and VASP differed by 0.01 eV per atom on average in the coupling's effect on the formation energy.", "The hull is built from a list of measured and predicted phases of these elements, in the same method. Most of those were relaxed by a learned potential and then loosely by DFT, which in a few left the potential's cell as it was.", "In our tests the cohesive energies of 22 transition metals missed by 0.4 eV per atom on average, and a compound carries its elements' errors in proportion.", "The states at the Fermi level are averaged over about 0.1 eV.", "A label such as Pt1 counts that element's sites, in the structure's order.", "The formation energy is relative to fcc Pt and diamond Ge."], "values": {"formation_energy_eV_per_atom": -0.318, "energy_above_hull_meV_per_atom": 3, "cohesive_energy_eV_per_atom": 5.55, "band_gap_eV": 0.0, "states_at_fermi_level_per_eV_per_atom": 0.18, "unenhanced_sommerfeld_coefficient_mJ_per_K2_per_mol_of_atoms": 0.42, "density_g_per_cm3": 17.77, "volume_Å3_per_atom": 15.37, "magnetic_order": "none", "formation_energy_with_spin_orbit_eV_per_atom": -0.282, "band_gap_with_spin_orbit_eV": 0.0, "states_at_fermi_level_with_spin_orbit_per_eV_per_atom": 0.13, "dimensions_of_bonding": 3, "is_polar": false, "nearest_neighbours_Å": {"Pt–Ge": 2.43}, "neighbours": {"Pt1": "4 Ge (2 at 2.50 and 2 at 3.12 Å) and 9 Pt at 2.80 to 3.07 Å", "Pt2": "4 Ge (2 at 2.54 and 2 at 3.06 Å) and 8 Pt at 2.79 to 2.88 Å [distorted cuboctahedron]", "Pt3": "3 Ge (1 at 2.43, 1 at 2.60 and 1 at 3.05 Å) and 8 Pt (2 at 2.79, 2 at 2.87 and 4 at 2.88 Å)", "Ge": "11 Pt (6 at 2.43 to 2.60 and 5 at 3.05 to 3.12 Å)"}, "shortest_distances_of_other_pairs_Å": {"Ge–Ge": 3.51}, "lowest_mixture_of_other_formulas": [{"formula": "Pt2Ge", "space_group": "I4/mmm", "share_of_atoms": 0.75, "formation_energy_eV_per_atom": -0.428, "structure_is_by_analogy": true}, {"formula": "Pt", "share_of_atoms": 0.25}], "energy_above_that_mixture_meV_per_atom": 3}, "structure": {"cell": {"a": 7.864, "b": 7.893, "c": 5.478, "beta": 133.67}, "sites": [["Pt", "4g", 0, 0.1946, 0], ["Pt", "4h", 0, 0.2675, 0.5], ["Pt", "4i", 0.2789, 0, 0.6147], ["Ge", "4i", 0.2775, 0, 0.0572]], "relaxed_in": "r²SCAN", "before_relaxation": {"source": "a calculated one from the Alexandria database", "space_group": "C2/m", "cell": {"a": 7.956, "b": 7.945, "c": 5.54, "beta": 134.06}, "sites": [["Pt", "4g", 0, 0.1979, 0], ["Pt", "4h", 0, 0.2666, 0.5], ["Pt", "4i", 0.2781, 0, 0.6067], ["Ge", "4i", 0.2726, 0, 0.0471]]}}, "notes_on_the_results": {"notes": ["Another structure of this formula, one built by analogy with a form of Pt₃Si, in space group Imma, lies 6 meV per atom above the crystal.", "Another structure of this formula, one from the Materials Project in space group I4/mcm, lies 11 meV per atom above the crystal.", "The relaxed crystal is itself among the listed phases, one built by analogy with a form of Pt₃Si.", "No lower state came from starting with parallel spins.", "It has no gap, as the valence and conduction bands overlap, by at least 0.43 eV.", "With spin–orbit coupling it has no gap, as the valence and conduction bands overlap by at least 0.29 eV. Without it there is none, as they overlap by at least 0.43 eV. The two overlaps come from different k-points, so a change in them needn't all be the coupling's."]}, "run_times": {"relaxation_and_ground_state": ["The learned potential PET-MAD, first guess at the structure, which DFT may not use (8 atoms): 12 s on 4 vCPUs (AMD EPYC).", "Our DFT code, r²SCAN single point, 4 runs (8 atoms): from 12 s (4×4×4 k-mesh, spin-polarised) to 20 s (294 k-points, spin-polarised, light settings) on 4 vCPUs (AMD EPYC), summing to 63 s.", "Our DFT code, r²SCAN single point (8 atoms, 9×9×9 k-mesh): 10 s on 16 vCPUs (AMD EPYC).", "Our DFT code, r²SCAN relaxation (8 atoms, 300 k-points, 6 steps): 11 s on 16 vCPUs (AMD EPYC).", "Our DFT code, r²SCAN single point with band energies, 2 runs (8 atoms, 7×7×7 k-mesh): 10 s (bands at 476 k-points) and 26 s (bands at 1,653 k-points) on 16 vCPUs (AMD EPYC).", "Our DFT code, r²SCAN single point with band energies (8 atoms, 7×7×7 k-mesh, bands at 19 k-points): 13 s on 4 vCPUs (AMD EPYC).", "Our DFT code, r²SCAN single point with density of states (8 atoms, 180 k-points, 1,440-point k-mesh for the density of states): 17 s on 16 vCPUs (Intel Xeon).", "Our DFT code, r²SCAN+SOC single point with density of states (8 atoms, 180 k-points, 1,440-point k-mesh for the density of states): 34 s on 16 vCPUs (AMD EPYC).", "Our DFT code, r²SCAN+SOC single point with band energies (8 atoms, 180 k-points, bands at 12 k-points): 11 s on 16 vCPUs (AMD EPYC).", "Together these used 38 vCPU-minutes."]}}